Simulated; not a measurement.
{"formula": "Th8Tc3Te4S", "space_group": "R-3m", "property": "vacancy", "of": {"defect": "Th vacancy", "site": ["Th", "18h", 0.1581, 0.8419, 0.0992], "charge": 0}, "method": {"name": "r²SCAN+rVV10 supercell, relaxed in a fixed cell", "program": "dft", "known_error": "In 25 pure metals the vacancy's energy was 0.3 eV from the measured one on average and up to 1.1 eV off; no alloy or metallic compound was checked, and of magnetic compounds only two oxides, whose O vacancies were 0.3 and 0.9 eV too high."}, "notes": ["It is in a supercell of 64 atoms that repeats every 12.3 Å.", "In the compound the chemical potential of Th is at most its element's, and wherever it is lower, the vacancy costs less by as much.", "An element's sites are numbered in the order in which the structure lists them.", "The values leave out spin–orbit coupling."], "structure": {"cell": {"a": 8.404, "c": 22.747}, "sites": [["Th", "6c", 0, 0, 0.234], ["Th", "18h", 0.1581, 0.8419, 0.0992], ["Tc", "9d", 0.5, 0, 0.5], ["Te", "3a", 0, 0, 0], ["Te", "9e", 0.5, 0, 0], ["S", "3b", 0, 0, 0.5]], "relaxed_in": "r²SCAN+rVV10", "starting_structure": "a calculated one from the Alexandria database"}, "values": {"formation_energy_with_its_atom_put_in_its_element_eV": 2.95, "the_same_with_no_atom_moved_eV": 3.45, "element_as": "fcc Th (space group Fm-3m)", "change_of_net_moment_muB": 0.0}, "ground_state": {"method": "r²SCAN+rVV10", "program": "dft", "energy_above_hull_meV_per_atom": 17, "magnetic_order": "none"}, "notes_on_the_results": {"notes": ["Of the sites that DFT relaxed, the cheapest is Th2.", "Relaxing moves the nearest atoms: 2 Tc by 0.35 Å inwards; 1 S by 0.08 Å outwards; 3 Te by between 0.13 Å inwards and 0.09 Å outwards. The only distance that shortens by 0.4 Å or more, to under 3.6 Å, is Tc–Tc, from 4.20 to 3.49 Å.", "A learned potential (PET-OMat) gave DFT its first guesses, and found no other low minimum by pushing the atoms around this vacancy. From the undistorted crystal, DFT reached the same energy. Also relaxed: Th1, 0.47 eV higher (its largest move is Tc's 0.61 Å and its shortest new contact is Tc–Tc at 3.25 Å). That comparison is only on the relaxation's coarser k-points."]}, "run_times": {"this_property": ["The learned potential PET-OMat, relaxations of a supercell with a vacancy (63 atoms, 2 defect positions): 34 s on 16 vCPUs (Intel Xeon).", "r²SCAN+rVV10 relaxation in a fixed cell, 5 runs (3×3×3 k-mesh): from 2.3 min (63 atoms, 6 steps) to 8.9 min (63 atoms, 9 steps) on 16 vCPUs (AMD EPYC), summing to 22 min.", "r²SCAN+rVV10 single point, 12 runs: from 13 s (16 atoms, 432 k-points) to 7.0 min (63 atoms, 3×3×3 k-mesh, spin-polarised) on 16 vCPUs, summing to 46 min.", "r²SCAN+rVV10 single point (16 atoms, 108 k-points): 68 s on 4 vCPUs (Intel Xeon).", "Together these used 18 vCPU-hours.", "Its runs, timed or not, include those on the perfect crystal, but not any shared ones behind its element's energy."]}}